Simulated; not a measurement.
{"formula": "Mo2N", "space_group": "I4_1/amd", "property": "relaxed structure and ground state", "method": {"name": "BLYP", "program": "dft", "in_general": "The crystal is relaxed with density functional theory in a plane-wave PAW code, using BLYP, a GGA functional, with spin. DFT starts from a learned potential's guess (PET-MAD or PET-OMat) where that lies near the starting structure, and from the starting structure too where the guess goes far. A few collinear magnetic orders are tried wherever a moment survives, and the relaxation keeps the starting symmetry unless such an order lowers it. All this is at 0 K, for perfectly ordered crystals, without zero-point energy, spin–orbit coupling, a Hubbard U or long-range dispersion forces."}, "structure": {"origin_choice": 2, "cell": {"a": 4.311, "c": 8.135}, "sites": [["Mo", "8e", 0, 0.25, 0.1364], ["N", "4a", 0, 0.75, 0.125]], "relaxed_in": "BLYP", "starting_structure": "a measured one from the Crystallography Open Database", "before_relaxation": {"space_group": "I4_1/amd", "origin_choice": 2, "cell": {"a": 4.2, "c": 8}, "sites": [["Mo", "8e", 0, 0.25, 0.133], ["N", "4a", 0, 0.75, 0.125]]}}, "values": {"volume_Å3_per_atom": 12.6, "density_g_per_cm3": 9.04, "formation_energy_eV_per_atom": -0.185, "band_gap_eV": 0.0, "magnetic_order": "none"}, "measured": ["Measured at an unlisted temperature: a = 4.200 Å and c = 8.000 Å (Monatshefte für Chemie 101, 127, 1970; COD 1541975). The relaxed volume is 7.1% larger. In the measured cell, the relaxed fractional coordinates put every atom within 0.03 Å of its measured place."], "notes_on_the_results": {"notes": ["Relaxed Mo₂N: space group I4_1/amd, 6 atoms in the primitive cell, 12.60 Å³ per atom, 9.04 g/cm³", "Neighbours: Mo has 3 N (1 at 2.13 and 2 at 2.16 Å) and 12 Mo at 2.84 to 3.09 Å. N has 6 Mo (2 at 2.13 and 4 at 2.16 Å) [NMo₆ octahedron].", "Formation energy: −0.185 eV per atom, from bcc Mo (space group Im-3m) and N₂ molecules.", "Magnetism: no moments. No lower state came from starting with parallel or opposed spins.", "Band gap (BLYP): none, so it is a metal. The density of states at the Fermi level, averaged over about 0.1 eV, is 0.82 per eV per atom."]}, "run_times": {"this_calculation": ["BLYP single point, 11 runs: from 3 s (6 atoms, 128 k-points, spin-polarised) to 9 s (12 atoms, 216 k-points, spin-polarised, light settings) on 4 vCPUs (AMD EPYC), summing to 61 s.", "BLYP relaxation, 2 runs (6 atoms): 5 s (600 k-points, 6 steps) and 6 s (1,152 k-points, 5 steps) on 4 vCPUs (AMD EPYC).", "BLYP single point with band energies (6 atoms, 600 k-points, bands at 307 k-points): 6 s on 4 vCPUs (AMD EPYC).", "Together these used 5.2 vCPU-minutes."]}}